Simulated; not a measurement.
{"formula": "Li12Mo5O17", "space_group": "P-1", "property": "Bader charges", "method": {"name": "r²SCAN+U (U = 2.7 eV on Mo), with Bader's analysis of the density", "program": "our DFT code", "known_error": "In our tests on over 100 crystals, our DFT code's and VASP's mean charges of an element differed by 0.01 e in the median, and by about 0.3 e at most, in perchlorates, where our DFT code's match a calculation with all the electrons."}, "notes": ["Sites are numbered by element in the order of the structure's list, and are given only where an element's atoms differ by 0.05 e or more.", "A Bader charge is not an oxidation state: in a salt it's usually smaller, and in an alloy it also counts how the atoms share the space.", "Our own script averages the atoms' charges, and gives any maximum of the density on a bond between two like atoms of a non-metal or metalloid to those atoms.", "The remaining notes are on the crystal's structure and ground state.", "The gap in r²SCAN+U may be too narrow, but a U on Mo or W can also open a gap in a crystal that is really a metal.", "r²SCAN+U can choose the wrong magnetic order, or give one to a crystal that really has none."], "caution": "The crystal's structure or ground state is in some doubt; see the notes after the results.", "values": {"mean_charges_e": {"Li": 0.9, "Mo": 2.39, "O": -1.34}, "charges_of_unlike_sites_e": {"Mo1": 2.57, "Mo2": 2.27, "Mo3": 2.27, "Mo4": 2.58, "Mo5": 2.26, "O1": -1.38, "O2": -1.35, "O3": -1.35, "O4": -1.37, "O5": -1.32, "O6": -1.35, "O7": -1.34, "O8": -1.34, "O9": -1.36, "O10": -1.35, "O11": -1.35, "O12": -1.34, "O13": -1.36, "O14": -1.41, "O15": -1.22, "O16": -1.22, "O17": -1.35}, "mean_basin_volumes_Å3": {"Li": 2.9, "Mo": 9.9, "O": 13.5}}, "structure": {"cell": {"a": 6.544, "b": 9.037, "c": 11.516, "alpha": 100.88, "beta": 96.71, "gamma": 107.34}, "sites": [["Li", "2i", 0.0178, 0.1639, 0.0725], ["Li", "2i", 0.0481, 0.6655, 0.5785], ["Li", "2i", 0.0941, 0.4768, 0.2135], ["Li", "2i", 0.1066, 0.9797, 0.7267], ["Li", "2i", 0.1675, 0.8064, 0.3717], ["Li", "2i", 0.2035, 0.6316, 0.0121], ["Li", "2i", 0.2947, 0.7734, 0.8216], ["Li", "2i", 0.3488, 0.6047, 0.4444], ["Li", "2i", 0.3813, 0.0991, 0.9618], ["Li", "2i", 0.4267, 0.9184, 0.5972], ["Li", "2i", 0.4326, 0.4181, 0.106], ["Li", "2i", 0.4702, 0.7311, 0.2519], ["Mo", "2i", 0.1663, 0.3174, 0.8795], ["Mo", "2i", 0.223, 0.1323, 0.5176], ["Mo", "2i", 0.2516, 0.4561, 0.6585], ["Mo", "2i", 0.2833, 0.9552, 0.1596], ["Mo", "2i", 0.3085, 0.2762, 0.3033], ["O", "2i", 0.0073, 0.2453, 0.2487], ["O", "2i", 0.0407, 0.0834, 0.8902], ["O", "2i", 0.0457, 0.5755, 0.3953], ["O", "2i", 0.1133, 0.9123, 0.5419], ["O", "2i", 0.1256, 0.3962, 0.0356], ["O", "2i", 0.1591, 0.7312, 0.1856], ["O", "2i", 0.193, 0.2346, 0.6946], ["O", "2i", 0.2265, 0.5304, 0.8394], ["O", "2i", 0.2373, 0.0423, 0.3367], ["O", "2i", 0.2795, 0.356, 0.4789], ["O", "2i", 0.2935, 0.8745, 0.9957], ["O", "2i", 0.3468, 0.182, 0.1356], ["O", "2i", 0.3619, 0.6797, 0.6358], ["O", "2i", 0.4153, 0.507, 0.2802], ["O", "2i", 0.4371, 0.0167, 0.78], ["O", "2i", 0.4458, 0.3279, 0.9203], ["O", "2i", 0.4789, 0.8343, 0.4289]], "relaxed_in": "r²SCAN+U (U = 2.7 eV on Mo)", "starting_structure": "a calculated one from the Materials Project"}, "ground_state": {"method": "r²SCAN+U", "program": "our DFT code", "energy_above_hull_meV_per_atom": 28, "magnetic_order": "ferrimagnetic", "kind_of_order_is_decided_in_this_method": false}, "notes_on_the_results": {"notes": ["The remaining notes are on the crystal's structure and ground state.", "The magnetic order is undecided, since the lowest states are too close to rank with confidence.", "The gap depends on the order: in r²SCAN+U and on the same k-points, another state, with opposed spins and no net moment, has a gap that is 0.09 eV wider.", "In its magnetic order, a distortion shifts atoms by up to 0.02 Å, which is averaged out in the structure that is given.", "A U works against bonds between atoms of Mo or W, and favours moments in their place. In this crystal, atoms of Mo or W have moments, and their polyhedra share edges or faces. Not all such neighbours really bond. But if these do, their moments, their couplings and the gap may be false, and a form with shorter bonds may be more stable. An oxide may also seem much more stable than it is: of 36 with such moments, the U lowered the energy above the hull in 28, and by over 100 meV per atom in 11."]}, "run_times": {"this_property": ["Our DFT code, r²SCAN+U single point with Bader charges (68 atoms, 72 k-points, spin-polarised): 10 min on 16 vCPUs (AMD EPYC)."]}}